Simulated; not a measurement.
{"subject": "β-Ga₂O₃ with Re on 8.33% of the Ga sites (3.2×10²¹ cm⁻³)", "series": ["Dopants on 8.33% of the Ga sites of β-Ga₂O₃ (3.2×10²¹ cm⁻³)", "Re on Ga in β-Ga₂O₃"], "host": {"name": "β-Ga₂O₃", "space_group": "C2/m", "conventional_vectors_ang": {"a": [12.256, 0.0, 0.005], "b": [0.0, 3.04, 0.0], "c": [-1.389, 0.0, 5.641]}, "about": "Its lattice was relaxed beforehand in our DFT code, with r²SCAN.", "conduction_edge_at": "Γ", "valence_edge_at": "a point 0.70 Å⁻¹ from Γ"}, "cell": {"about": "One neutral dopant in a periodic cell with the undoped lattice, so the dopants form an ordered array, all of them substitutional, with no pairs, clusters or compensating defects. It doesn't show whether so much can be dissolved, or how much of it would be active in a real sample. In particular, one neutral dopant can't form a negative DX centre by taking another's electron.", "formula": "Ga11O18Re", "nearest_dopants_apart_ang": 5.8, "vectors_ang": [[-1.389, 0.0, 5.641], [6.128, 4.56, 0.002], [-6.128, 4.56, -0.002]]}, "structure": {"method": "r²SCAN in VASP 6.6.1 (our patched build), on a k-mesh of 4×4×4, shifted off Γ, with our own optimiser. PBEsol first relaxed 9 starts with no symmetry in a cell of 60 atoms: the dopant on each of the 2 distinct sites, and on the best one or two, with its neighbours moved out or in, with a bond broken in either of two ways, and shaken. r²SCAN then relaxed the lowest few there, each with the symmetry that it nearly had, and the best once more with no symmetry and a bond stretched. That search was repeated in a cell of 30 atoms, where free electrons cost more, and its best form, if new, was tried too. The lowest, and up to five others that might be lower at this concentration, were then relaxed in this cell. A form with less symmetry is taken only if it's lower by about 0.03 eV. In r²SCAN, a dopant whose valence differs from the replaced atom's began with a moment, and unless one is given lost it, or was lower without it. A hybrid's own relaxation, which wasn't run, might trap a carrier that this leaves free.", "known_error": "The search can miss a lower form for a dopant with two or more spare electrons. ", "site": "Ga 4i, beside 6 O", "point_group": "m", "keeps_the_site's_symmetry": true, "dopant's_move_ang": 0.04, "bonds_ang": ["O 2.015", "O 2.045", "O 2.055", "O 2.055", "O 2.114", "O 2.114"], "moment_bohr_magnetons": 2.21, "the_replaced_atom's_bonds_ang": ["O 1.938", "O 1.945", "O 1.945", "O 2.012", "O 2.073", "O 2.073"], "atoms_near_the_dopant_ang": ["Re 0.000 0.000 0.000", "O 1.968 0.000 0.433", "O -1.933 0.000 -0.668", "O -0.394 1.616 1.207", "O -0.394 -1.616 1.207", "O 0.162 1.617 -1.352", "O 0.162 -1.617 -1.352"]}, "lattice_strain": {"method": "r²SCAN in VASP 6.6.1 (our patched build): the doped cell's stress, less the undoped cell's and corrected for the plane waves' cutoff and the forces left on its atoms, over the host's stiffness. This is the strain that would free the cell, to first order, averaged over the dopant's orientations. It includes the free carriers' own effect. The bands below are at the undoped lattice, and the gap's further change is the undoped host's under this strain, in r²SCAN.", "known_error": "Against measured lattices, for 17 dopants in Si, Ge, diamond, GaAs, GaSb and two oxides, the median error in the strain over the dopants' density was 0.25 Å³, or 9%, with every sign right, which passed our check. In those oxides, Nb's in SrTiO₃ was 1% too large, and Sn's in In₂O₃ 37% too small. It has no layered host. ", "mean_linear_strain_percent": 0.738, "by_axis_percent": {"along a": 0.422, "along b": 1.384, "normal to a and b": 0.408}, "linear_strain_over_the_dopants'_density_ang3": 2.33, "gap's_further_change_eV": -0.169}, "bands": {"method": "Each method is a self-consistent run in VASP 6.6.1 (our patched build) on the structure above, with a Gaussian smearing of 0.08 eV and no spin–orbit coupling. Our own script unfolds its orbitals by projecting them on the host's Bloch states. A doped cell's band edge is where most of the weight of the host's edge state has gone, so the dopant's own states may lie in the gap beyond it. Where the dopant splits degenerate states, an edge or valley is the mean of those that fold onto one k-point of the cell. Changes are from the same cell with no dopant, and an edge's own shift is against the mean potential at the cores of the host's atoms beyond the dopant's neighbours. A share on an atom is that of the weight within all the atoms' spheres. Carriers count as free where over half of their orbital (or 35%, if that gives a whole number of them) lies on the host's few states nearest the edge, or nearly all on its nearest dozen, and the edge itself holds some. Two filled orbitals that share one such state evenly count as one. The plane waves reach 430 eV, with the PAW files Ga_d_GW, O_GW and Re_pv. The undoped host's Fermi surface for that many carriers comes from fine k-meshes of its primitive cell, in the same method, at 0 K, and gives the rigid bands' values. The unfolded band's shift and slope at one pair of k-points then give the values with the dopant, and those with the same carriers in a uniform background in its place. Those points lie away from the array's Bragg planes, on HSE06's surface for the nearest of 0.5, 1, 2 or 3 carriers in the cell. An ordered array also slows an orbital just by mixing in the host's states that it folds nearby, as a random alloy wouldn't. So the slope is divided by that which the same mixture of up to 14 of the nearest would have in the rigid bands. The Fermi level and the edges keep the array's repulsion between those states, except among nearly level ones, whose mean is taken. The optical mass is ne²/ε₀ωp², with ωp unscreened, so a measured plasma edge lies lower by about √ε∞. It has no enhancement by phonons. None of these functionals has the carriers' dynamical screening, which narrows a real doped crystal's gap, and only the hybrid has part of their exchange. The absorption edge is the lowest vertical transition that the carriers don't block, whether or not it's allowed, with no excitons or band tails. The band that holds no carriers is taken to shift as its edge does. Levels are from the doped cell's valence edge, and their ranges are over the k-points that were run. The dopant's own are the states with over a quarter of their weight on it, within the energies that were looked at. For these levels, an edge that isn't well defined is taken as the undoped cell's, aligned by the potential at the cores, or, in a cell with no free carriers or partly filled band, as its lowest empty level, if that is higher.", "known_error": "The masses missed our check against measured plasma energies: for 10 pairs of host and dopant, HSE06's median error was 32%, and the meta-GGAs' 19 to 34%. In HSE06, Mo in In₂O₃ got no mass, and counts as a miss. P in Ge was within 1%, Sn in In₂O₃ about 10% too light, C in GaAs 45% too heavy, and Nb in SrTiO₃ 65% too light. Two labs' masses for Al in ZnO themselves differ by a factor of 1.8. The rise of the absorption edge, or of the Fermi level over the valence edge, missed our check: for 10 donors in oxides and GaN, HSE06's was always above the measured one, by a median of 0.24 eV, or 82%, and the meta-GGAs' by 0.23 to 0.29 eV. It had the right order in 39 of the 41 pairs of one lab's samples that differ by over 0.05 eV. The gap's narrowing by carriers missed our check: for Si in β-Ga₂O₃ and Zn in GaAs, HSE06 gave only about 12% of that inferred from measurements, and the meta-GGAs about 5%. Which of a dopant's carriers are bound, and its own levels, weren't checked against measurements, and one dopant in a cell can't be a mixture of charge states. Mo on 6.25% of In₂O₃'s In sites has no free electrons here in HSE06, though measured Mo-doped films have 2 to 5×10²⁰ cm⁻³. In our tests on F in ZnO and Al in Si, a cutoff of 620 eV with finer grids moved the meta-GGAs' change of gap, Fermi level and mass by at most 1%. For Al in 54 atoms of Si, a finer k-mesh moved HSE06's by 3%, 1% and under 1%. The array's shape matters. For 147 dopants in two shapes of cell, scaled to one concentration, r²SCAN's change of gap differed by a median of 0.012 eV (28% of it), and for one in ten by over 0.04 eV, or more than its own size. Between two shapes of cell, for 120 donors and acceptors in r²SCAN, the dopant's effect on the Fermi level differed by a median of 0.006 eV (2% of its depth), and for one in ten by over 0.04 eV (9%). Its effect on the mass differed by under 4% of the mass for nine in ten. ", "HSE06, a screened hybrid": {"k_mesh": "3×3×3, through Γ", "spin": "It was started with a moment, and the array's moments are all parallel. An edge's level is the two spins' mean.", "outcome": "It gives no free carriers.", "moment_bohr_magnetons": {"cell": 2.0, "in_the_dopant's_sphere": 1.65, "in_its_neighbours'": 0.11}, "undoped_gap_eV": 4.151, "gap_change_eV": 0.311, "conduction_edge": {"shift_eV": 0.229, "weight_kept_percent": 85, "on_the_dopant_percent": 8.2, "split_in_the_minority_spin_between": [{"shift_eV": -0.394, "weight_percent": 11}, {"shift_eV": 0.267, "weight_percent": 85}], "minority_spin_over_majority_eV": 0.075}, "valence_edge": {"shift_eV": -0.082, "weight_kept_percent": 96, "on_the_dopant_percent": 0.3, "minority_spin_over_majority_eV": 0.069}, "gap_between_the_cell's_filled_and_empty_bands_at_the_k_points_run_eV": 0.274, "conduction_band_at_the_level_that_one_electron_for_each_dopant_would_reach": {"slope_over_the_undoped_band's": 0.87, "with_only_the_seven_nearest_put_down_to_the_array": 0.86, "with_the_array's_own_slowing": 0.84, "weight_kept_percent": 72, "on_the_dopant_percent": 14.0, "mostly_in_its_shell": "d", "on_the_replaced_atom_when_undoped_percent": 4.1}, "impurity_bands_in_the_gap": [{"spin": "majority", "mean_eV": 2.88, "range_eV": [2.71, 3.03], "filled_percent": 100, "on_the_dopant_percent": 76, "on_its_neighbours_percent": 16, "can_hold_electrons": 2}, {"spin": "majority", "mean_eV": 3.29, "range_eV": [3.12, 3.4], "filled_percent": 100, "on_the_dopant_percent": 82, "on_its_neighbours_percent": 9, "can_hold_electrons": 1}, {"spin": "minority", "mean_eV": 4.04, "range_eV": [3.84, 4.15], "filled_percent": 100, "on_the_dopant_percent": 83, "on_its_neighbours_percent": 7, "can_hold_electrons": 1}], "dopant's_own_levels": [{"shell": "d", "lies": "in the gap", "spin": "majority", "mean_eV": 3.03, "range_eV": [2.71, 3.37], "filled_percent": 100, "on_the_dopant_percent": 78}, {"shell": "d", "lies": "in the gap", "spin": "minority", "mean_eV": 4.04, "range_eV": [3.84, 4.11], "filled_percent": 100, "on_the_dopant_percent": 83}, {"shell": "d", "lies": "in the conduction band", "spin": "minority", "mean_eV": 6.48, "range_eV": [6.17, 6.72], "filled_percent": 0, "on_the_dopant_percent": 74}], "energies_looked_at_eV": [-1.2, 8.0], "notes": ["The cell's own gap is narrower than that between these edges, since other states lie between them."]}, "r²SCAN, a meta-GGA": {"k_mesh": "6×6×6, shifted off Γ", "spin": "It was started with a moment, and the array's moments are all parallel. An edge's level is the two spins' mean.", "outcome": "States that aren't host-like lie at the Fermi level and pin it, so each dopant gives about 0.13 free electrons to the host's conduction band, or 4.1×10²⁰ cm⁻³. That is our estimate of what the band holds once it has one Fermi level with those states, whose own levels are held fixed. The run's coarse k-mesh counts 0.11. It's more sensitive still to the dopant's bonds, which are r²SCAN's in every method. ", "moment_bohr_magnetons": {"cell": 2.13, "in_the_dopant's_sphere": 1.74, "in_its_neighbours'": 0.15}, "undoped_gap_eV": 2.965, "gap_change_eV": 0.266, "conduction_edge": {"shift_eV": 0.156, "weight_kept_percent": 88, "on_the_dopant_percent": 10.0, "split_in_the_minority_spin_between": [{"shift_eV": 0.139, "weight_percent": 88}, {"shift_eV": 0.618, "weight_percent": 8}], "minority_spin_over_majority_eV": -0.033}, "valence_edge": {"shift_eV": -0.11, "weight_kept_percent": 95, "on_the_dopant_percent": 0.3, "minority_spin_over_majority_eV": 0.045}, "free_electrons": {"with_the_dopant": {"fermi_level_above_the_conduction_edge_eV": 0.649, "fermi_level_above_the_valence_edge_eV": 3.88, "absorption_edge's_rise_eV": 0.892}, "undoped_with_rigid_bands": {"fermi_level_above_the_conduction_edge_eV": 0.659, "absorption_edge's_rise_eV": 0.658, "optical_mass_in_electron_masses": 0.359, "optical_mass_by_axis": {"along a": 0.365, "along b": 0.361, "normal to a and b": 0.351}, "unscreened_plasma_energy_eV": 1.26, "states_at_the_fermi_level_per_eV_cm3": 1.1e+21}, "rigid_bands'_change_with_spin_orbit_coupling": {"fermi_level's_depth_eV": 0.0, "optical_mass_percent": 0}}, "conduction_band_at_the_level_that_0.5_electrons_for_each_dopant_would_reach": {"slope_over_the_undoped_band's": 0.97, "with_only_the_seven_nearest_put_down_to_the_array": 0.96, "with_the_array's_own_slowing": 0.93, "weight_kept_percent": 90, "on_the_dopant_percent": 6.0, "mostly_in_its_shell": "d", "on_the_replaced_atom_when_undoped_percent": 4.1}, "impurity_bands_in_the_gap": [{"spin": "majority", "mean_eV": 2.68, "range_eV": [2.4, 3.0], "filled_percent": 100, "on_the_dopant_percent": 78, "on_its_neighbours_percent": 14, "can_hold_electrons": 3}], "dopant's_own_levels": [{"shell": "d", "lies": "in the gap", "spin": "majority", "mean_eV": 2.68, "range_eV": [2.41, 3.0], "filled_percent": 100, "on_the_dopant_percent": 78}, {"shell": "d", "lies": "in the conduction band", "spin": "minority", "mean_eV": 3.77, "range_eV": [3.43, 3.89], "filled_percent": 88, "on_the_dopant_percent": 81}, {"shell": "d", "lies": "in the conduction band", "spin": "minority", "mean_eV": 4.94, "range_eV": [4.57, 5.24], "filled_percent": 0, "on_the_dopant_percent": 76}], "energies_looked_at_eV": [-1.1, 6.7], "notes": ["The sampled k-points lie too far beyond this Fermi surface to give a mass with the dopant."]}, "TASK, a meta-GGA made for band gaps": {"k_mesh": "6×6×6, shifted off Γ", "spin": "It was started with a moment, and the array's moments are all parallel. An edge's level is the two spins' mean.", "outcome": "It gives no free carriers.", "moment_bohr_magnetons": {"cell": 2.02, "in_the_dopant's_sphere": 1.75, "in_its_neighbours'": 0.05}, "undoped_gap_eV": 4.06, "conduction_edge": {"note": "It isn't well defined, since the dopant spreads its weight over levels that lie well apart.", "split_in_the_minority_spin_between": [{"shift_eV": -0.08, "weight_percent": 26}, {"shift_eV": 0.289, "weight_percent": 70}]}, "valence_edge": {"shift_eV": -0.09, "weight_kept_percent": 97, "on_the_dopant_percent": 0.3, "minority_spin_over_majority_eV": 0.037}, "gap_between_the_cell's_filled_and_empty_bands_at_the_k_points_run_eV": -0.101, "impurity_bands_in_the_gap": [{"spin": "majority", "mean_eV": 2.94, "range_eV": [2.78, 3.1], "filled_percent": 100, "on_the_dopant_percent": 77, "on_its_neighbours_percent": 16, "can_hold_electrons": 2}, {"spin": "majority", "mean_eV": 3.27, "range_eV": [3.14, 3.37], "filled_percent": 100, "on_the_dopant_percent": 82, "on_its_neighbours_percent": 10, "can_hold_electrons": 1}], "dopant's_own_levels": [{"shell": "d", "lies": "in the gap", "spin": "majority", "mean_eV": 3.06, "range_eV": [2.79, 3.37], "filled_percent": 100, "on_the_dopant_percent": 79}, {"shell": "d", "lies": "in the gap", "spin": "minority", "mean_eV": 4.28, "range_eV": [4.11, 4.39], "filled_percent": 99, "on_the_dopant_percent": 84}, {"shell": "d", "lies": "in the conduction band", "spin": "minority", "mean_eV": 5.95, "range_eV": [5.6, 6.23], "filled_percent": 0, "on_the_dopant_percent": 78}, {"shell": "d", "lies": "in the conduction band", "spin": "majority", "mean_eV": 7.49, "range_eV": [6.67, 8.31], "filled_percent": 0, "on_the_dopant_percent": 39}], "energies_looked_at_eV": [-1.1, 7.8], "notes": ["The cell's own gap is negative, as its filled and empty bands overlap."]}, "LAK, a meta-GGA made for gaps and bonding": {"k_mesh": "6×6×6, shifted off Γ", "spin": "It was started with a moment, and the array's moments are all parallel. An edge's level is the two spins' mean.", "outcome": "States that aren't host-like lie at the Fermi level and pin it, so each dopant gives about 0.1 free electrons to the host's conduction band, or 3.2×10²⁰ cm⁻³. That is our estimate of what the band holds once it has one Fermi level with those states, whose own levels are held fixed. The run's coarse k-mesh counts 0.10. It's more sensitive still to the dopant's bonds, which are r²SCAN's in every method. ", "moment_bohr_magnetons": {"cell": 2.11, "in_the_dopant's_sphere": 1.78, "in_its_neighbours'": 0.14}, "undoped_gap_eV": 3.246, "gap_change_eV": 0.254, "conduction_edge": {"shift_eV": 0.15, "weight_kept_percent": 85, "on_the_dopant_percent": 10.0, "split_in_the_minority_spin_between": [{"shift_eV": 0.137, "weight_percent": 85}, {"shift_eV": 0.567, "weight_percent": 11}], "minority_spin_over_majority_eV": -0.026}, "valence_edge": {"shift_eV": -0.103, "weight_kept_percent": 96, "on_the_dopant_percent": 0.3, "minority_spin_over_majority_eV": 0.041}, "free_electrons": {"with_the_dopant": {"fermi_level_above_the_conduction_edge_eV": 0.551, "fermi_level_above_the_valence_edge_eV": 4.05, "absorption_edge's_rise_eV": 0.784}, "undoped_with_rigid_bands": {"fermi_level_above_the_conduction_edge_eV": 0.551, "absorption_edge's_rise_eV": 0.551, "optical_mass_in_electron_masses": 0.349, "optical_mass_by_axis": {"along a": 0.354, "along b": 0.351, "normal to a and b": 0.342}, "unscreened_plasma_energy_eV": 1.12, "states_at_the_fermi_level_per_eV_cm3": 9.8e+20}}, "impurity_bands_in_the_gap": [{"spin": "majority", "mean_eV": 2.52, "range_eV": [2.34, 2.67], "filled_percent": 100, "on_the_dopant_percent": 75, "on_its_neighbours_percent": 17, "can_hold_electrons": 2}, {"spin": "majority", "mean_eV": 2.95, "range_eV": [2.79, 3.07], "filled_percent": 100, "on_the_dopant_percent": 83, "on_its_neighbours_percent": 9, "can_hold_electrons": 1}], "dopant's_own_levels": [{"shell": "d", "lies": "in the gap", "spin": "majority", "mean_eV": 2.67, "range_eV": [2.35, 3.07], "filled_percent": 100, "on_the_dopant_percent": 78}, {"shell": "d", "lies": "in the conduction band", "spin": "minority", "mean_eV": 3.97, "range_eV": [3.61, 4.08], "filled_percent": 90, "on_the_dopant_percent": 81}, {"shell": "d", "lies": "in the conduction band", "spin": "minority", "mean_eV": 5.54, "range_eV": [5.22, 5.91], "filled_percent": 0, "on_the_dopant_percent": 74}], "energies_looked_at_eV": [-1.1, 7.0], "notes": ["We couldn't follow the unfolded band at the sampled k-points, where the dopant mixes strongly with it or another band crosses it, so it's given no mass, and its Fermi level takes the host's band as rigid beyond the edge."]}, "agreement": "The methods disagree on the number of free carriers. At the undoped lattice the gap widens in HSE06, r²SCAN and LAK."}, "run_times": ["PBEsol relaxation of a doped cell in VASP, 18 runs (30 to 60 atoms): 56 to 1,752 s each on 8 vCPUs (AMD EPYC, Intel Xeon).", "r²SCAN relaxation of a doped cell in VASP, 9 runs (30 to 60 atoms): 705 to 4,736 s each on 32 vCPUs (AMD EPYC, Intel Xeon).", "r²SCAN relaxation of a doped cell in VASP (30 atoms): 899 s on 16 vCPUs (Intel Xeon).", "r²SCAN stress of the doped cell in VASP (30 atoms): 1,262 s on 32 vCPUs (AMD EPYC).", "r²SCAN stress of the undoped cell in VASP (30 atoms): 1,010 s on 16 vCPUs (AMD EPYC).", "r²SCAN bands of the doped cell in VASP (30 atoms): 902 s on 32 vCPUs (AMD EPYC).", "r²SCAN bands of the undoped cell in VASP (30 atoms): 691 s on 16 vCPUs (AMD EPYC).", "TASK bands of the doped cell in VASP (30 atoms): 1,613 s on 32 vCPUs (AMD EPYC).", "TASK bands of the undoped cell in VASP (30 atoms): 1,101 s on 16 vCPUs (AMD EPYC).", "LAK bands of the doped cell in VASP (30 atoms): 745 s on 32 vCPUs (Intel Xeon).", "LAK bands of the undoped cell in VASP (30 atoms): 1,104 s on 16 vCPUs (AMD EPYC).", "HSE06 bands of the doped cell in VASP (30 atoms): 5,281 s on 32 vCPUs (AMD EPYC).", "HSE06 bands of the undoped cell in VASP (30 atoms): 2,550 s on 32 vCPUs (AMD EPYC)."]}